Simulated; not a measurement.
{"series": "Ions by the loss of H from CrO2HX, in the gas", "what_changes": "the ligand X", "about": "These values are gathered from the members' own records, and the series may have further members that aren't given here. A pair of members is compared in the methods that have both. The methods disagree on it if two put it in opposite orders, each by more than any stated margin, and it's otherwise too close to tell if one is within that margin. Signs are counted likewise. A percentage is null where the mean size is within the margin. Agreement between methods doesn't show that they're right.", "quantities": [{"quantity": "the threshold at 0 K of dissociative attachment, with the electron on what is lost, in eV", "methods_and_checks": ["A threshold is the least energy that an electron has to bring for the parts at rest, with no barrier or resonance calculated, and a negative one means that the step gives out energy. Single points in PySCF, in a triple-zeta basis with diffuse functions (quadruple zeta for CCSD(T)), on ωB97X-D3(BJ) structures, with a shared spin–orbit shift and, unless the value is vertical, zero-point energy. A member may never have been made. Each ion has the lowest form that any start reached. Other isomers weren't searched for, and may lie lower. Thresholds of attachment aren't checked against measurements."], "members": [{"member": "e⁻ + CrO2HEt → CrO2Et + H⁻ (X = Et)", "note": "CrO2HEt has 1 further Cr–H contact at a bonding distance (1.84 Å). CrO2Et has 1 further Cr–H contact at a bonding distance (1.86 Å). ωB97M-V is 0.42 eV from CCSD(T) for this value, so the main value is unsure. The double hybrid lies 1.30 eV outside the other functionals' range for this value. Either side may be wrong, as where one determinant describes a species badly. Its own record has more doubts.", "ωB97M-V": 1.3, "PBE0-D3(BJ)": 1.44, "r²SCAN-D4": 1.65, "B2GP-PLYP-D3(BJ)": 2.95, "CCSD(T)": 1.71}, {"member": "e⁻ + CrO2H(NMe2) → CrO2(NMe2) + H⁻ (X = NMe2, dimethylamido)", "note": "ωB97M-V is 0.50 eV from CCSD(T) for this value, so the main value is unsure. CCSD(T) is unsure, since its triples move it by 0.63 eV for this value. Its own record has more doubts.", "ωB97M-V": 1.48, "PBE0-D3(BJ)": 1.58, "r²SCAN-D4": 1.81, "B2GP-PLYP-D3(BJ)": 3.55, "CCSD(T)": 1.97}, {"member": "e⁻ + CrO2H(OiPr) → CrO2(OiPr) + H⁻ (X = OiPr, isopropoxo)", "note": "ωB97M-V is 0.46 eV from CCSD(T) for this value, so the main value is unsure. CCSD(T) is unsure, since its triples move it by 0.60 eV for this value. Its own record has more doubts.", "ωB97M-V": 1.42, "PBE0-D3(BJ)": 1.53, "r²SCAN-D4": 1.78, "B2GP-PLYP-D3(BJ)": 4.22, "CCSD(T)": 1.89}], "agreement": {"margin": 0.05, "all methods": {"on_each_member's_sign": {"agree": 3, "disagree": 0}, "on_each_pair's_order": {"agree": 2, "disagree": 1}}, "PBE0-D3(BJ) against ωB97M-V": {"on_each_member's_sign": {"agree": 3, "disagree": 0}, "on_each_pair's_order": {"agree": 2, "disagree": 0, "too_close_to_tell": 1}, "mean_difference": 0.117, "mean_absolute_difference_as_percent_of_the_mean_size": 8.3, "mean_absolute_difference_in_changes_between_members_as_percent_of_their_mean_size": 22.2}, "r²SCAN-D4 against ωB97M-V": {"on_each_member's_sign": {"agree": 3, "disagree": 0}, "on_each_pair's_order": {"agree": 2, "disagree": 0, "too_close_to_tell": 1}, "mean_difference": 0.347, "mean_absolute_difference_as_percent_of_the_mean_size": 24.8, "mean_absolute_difference_in_changes_between_members_as_percent_of_their_mean_size": 16.7}, "B2GP-PLYP-D3(BJ) against ωB97M-V": {"on_each_member's_sign": {"agree": 3, "disagree": 0}, "on_each_pair's_order": {"agree": 2, "disagree": 1}, "mean_difference": 2.17, "mean_absolute_difference_as_percent_of_the_mean_size": 155.2, "mean_absolute_difference_in_changes_between_members_as_percent_of_their_mean_size": 638.9}, "CCSD(T) against ωB97M-V": {"on_each_member's_sign": {"agree": 3, "disagree": 0}, "on_each_pair's_order": {"agree": 3, "disagree": 0}, "mean_difference": 0.457, "mean_absolute_difference_as_percent_of_the_mean_size": 32.6, "mean_absolute_difference_in_changes_between_members_as_percent_of_their_mean_size": 44.4}}}, {"quantity": "the threshold at 0 K of dissociative ionisation, in eV", "methods_and_checks": ["A threshold is the least energy that an electron has to bring for the parts at rest, with no barrier or resonance calculated, and a negative one means that the step gives out energy. Single points in PySCF, in a triple-zeta basis with diffuse functions (quadruple zeta for CCSD(T)), on ωB97X-D3(BJ) structures, with a shared spin–orbit shift and, unless the value is vertical, zero-point energy. A member may never have been made. Each ion has the lowest form that any start reached. Other isomers weren't searched for, and may lie lower. The check that follows covers only the members that are marked as within it. On 16 measured thresholds of dissociative ionisation (of halomethanes, three hydrides and three carbonyls), ωB97M-V is off by a mean of 0.25 eV (2.1%), which passes the limit of 3% that was set beforehand, as do its trends."], "members": [{"member": "e⁻ + CrO2HEt → CrO2Et⁺ + H + 2 e⁻ (X = Et)", "note": "CrO2HEt has 1 further Cr–H contact at a bonding distance (1.84 Å).", "ωB97M-V": 11.21, "PBE0-D3(BJ)": 11.17, "r²SCAN-D4": 11.23, "B2GP-PLYP-D3(BJ)": 11.2, "CCSD(T)": 11.22}, {"member": "e⁻ + CrO2H(NMe2) → CrO2(NMe2)⁺ + H + 2 e⁻ (X = NMe2, dimethylamido)", "note": "ωB97M-V is 0.57 eV from CCSD(T) for this value, so the main value is unsure. CCSD(T) is unsure, since its triples move it by 0.79 eV for this value. Its own record has more doubts.", "ωB97M-V": 11.06, "PBE0-D3(BJ)": 10.93, "r²SCAN-D4": 11.08, "B2GP-PLYP-D3(BJ)": 14.31, "CCSD(T)": 11.64}, {"member": "e⁻ + CrO2H(OiPr) → CrO2(OiPr)⁺ (rearranged) + H + 2 e⁻ (X = OiPr, isopropoxo)", "note": "CrO2(OiPr)⁺ has 1 stretched or broken C–H bond (4.17 Å) and 1 new Cr–H contact at a bonding distance (1.55 Å). So this value isn't comparable with an intact ion's.", "ωB97M-V": 10.41, "PBE0-D3(BJ)": 10.4, "r²SCAN-D4": 10.47, "B2GP-PLYP-D3(BJ)": 10.34, "CCSD(T)": 10.55}], "agreement": {"margin": 0.05, "all methods": {"on_each_member's_sign": {"agree": 3, "disagree": 0}, "on_each_pair's_order": {"agree": 2, "disagree": 1}}, "PBE0-D3(BJ) against ωB97M-V": {"on_each_member's_sign": {"agree": 3, "disagree": 0}, "on_each_pair's_order": {"agree": 3, "disagree": 0}, "mean_difference": -0.06, "mean_absolute_difference_as_percent_of_the_mean_size": 0.6, "mean_absolute_difference_in_changes_between_members_as_percent_of_their_mean_size": 15.0}, "r²SCAN-D4 against ωB97M-V": {"on_each_member's_sign": {"agree": 3, "disagree": 0}, "on_each_pair's_order": {"agree": 3, "disagree": 0}, "mean_difference": 0.0333, "mean_absolute_difference_as_percent_of_the_mean_size": 0.3, "mean_absolute_difference_in_changes_between_members_as_percent_of_their_mean_size": 5.0}, "B2GP-PLYP-D3(BJ) against ωB97M-V": {"on_each_member's_sign": {"agree": 3, "disagree": 0}, "on_each_pair's_order": {"agree": 2, "disagree": 1}, "mean_difference": 1.06, "mean_absolute_difference_as_percent_of_the_mean_size": 10.2, "mean_absolute_difference_in_changes_between_members_as_percent_of_their_mean_size": 415.0}, "CCSD(T) against ωB97M-V": {"on_each_member's_sign": {"agree": 3, "disagree": 0}, "on_each_pair's_order": {"agree": 2, "disagree": 1}, "mean_difference": 0.243, "mean_absolute_difference_as_percent_of_the_mean_size": 2.2, "mean_absolute_difference_in_changes_between_members_as_percent_of_their_mean_size": 71.2}}}, {"quantity": "the threshold at 0 K of dissociative attachment, with the electron on what remains, in eV", "methods_and_checks": ["A threshold is the least energy that an electron has to bring for the parts at rest, with no barrier or resonance calculated, and a negative one means that the step gives out energy. Single points in PySCF, in a triple-zeta basis with diffuse functions (quadruple zeta for CCSD(T)), on ωB97X-D3(BJ) structures, with a shared spin–orbit shift and, unless the value is vertical, zero-point energy. A member may never have been made. Each ion has the lowest form that any start reached. Other isomers weren't searched for, and may lie lower. Thresholds of attachment aren't checked against measurements."], "members": [{"member": "e⁻ + CrO2HEt → CrO2Et⁻ (rearranged) + H (X = Et)", "note": "CrO2HEt has 1 further Cr–H contact at a bonding distance (1.84 Å). CrO2Et⁻ has 1 stretched or broken Cr–H bond (3.23 Å). So this value isn't comparable with an intact ion's. ωB97M-V is 0.76 eV from CCSD(T) for this value, so the main value is unsure. CCSD(T) is unsure, since its triples move it by 1.05 eV for this value. Its own record has more doubts.", "ωB97M-V": -0.44, "PBE0-D3(BJ)": -0.35, "r²SCAN-D4": 0.34, "B2GP-PLYP-D3(BJ)": 1.22, "CCSD(T)": 0.32}, {"member": "e⁻ + CrO2H(NMe2) → CrO2(NMe2)⁻ + H (X = NMe2, dimethylamido)", "note": "ωB97M-V is 0.83 eV from CCSD(T) for this value, so the main value is unsure. CCSD(T) is unsure, since its triples move it by 1.09 eV for this value. Its own record has more doubts.", "ωB97M-V": 0.07, "PBE0-D3(BJ)": 0.15, "r²SCAN-D4": 0.89, "B2GP-PLYP-D3(BJ)": 1.84, "CCSD(T)": 0.9}, {"member": "e⁻ + CrO2H(OiPr) → CrO2(OiPr)⁻ + H (X = OiPr, isopropoxo)", "note": "ωB97M-V is 0.74 eV from CCSD(T) for this value, so the main value is unsure. CCSD(T) is unsure, since its triples move it by 1.06 eV for this value. Its own record has more doubts.", "ωB97M-V": -0.52, "PBE0-D3(BJ)": -0.47, "r²SCAN-D4": 0.28, "B2GP-PLYP-D3(BJ)": 1.11, "CCSD(T)": 0.22}], "agreement": {"margin": 0.05, "all methods": {"on_each_member's_sign": {"agree": 1, "disagree": 2}, "on_each_pair's_order": {"agree": 3, "disagree": 0}}, "PBE0-D3(BJ) against ωB97M-V": {"on_each_member's_sign": {"agree": 3, "disagree": 0}, "on_each_pair's_order": {"agree": 3, "disagree": 0}, "mean_difference": 0.0733, "mean_absolute_difference_as_percent_of_the_mean_size": 21.4, "mean_absolute_difference_in_changes_between_members_as_percent_of_their_mean_size": 6.8}, "r²SCAN-D4 against ωB97M-V": {"on_each_member's_sign": {"agree": 1, "disagree": 2}, "on_each_pair's_order": {"agree": 3, "disagree": 0}, "mean_difference": 0.8, "mean_absolute_difference_as_percent_of_the_mean_size": 233.0, "mean_absolute_difference_in_changes_between_members_as_percent_of_their_mean_size": 6.8}, "B2GP-PLYP-D3(BJ) against ωB97M-V": {"on_each_member's_sign": {"agree": 1, "disagree": 2}, "on_each_pair's_order": {"agree": 3, "disagree": 0}, "mean_difference": 1.69, "mean_absolute_difference_as_percent_of_the_mean_size": 491.3, "mean_absolute_difference_in_changes_between_members_as_percent_of_their_mean_size": 23.7}, "CCSD(T) against ωB97M-V": {"on_each_member's_sign": {"agree": 1, "disagree": 2}, "on_each_pair's_order": {"agree": 3, "disagree": 0}, "mean_difference": 0.777, "mean_absolute_difference_as_percent_of_the_mean_size": 226.2, "mean_absolute_difference_in_changes_between_members_as_percent_of_their_mean_size": 15.3}}}]}